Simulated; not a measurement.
{"property": "XPS core-level shifts at a defect", "host": "wurtzite GaN", "formula": "GaN", "space_group": "P6_3mc", "defect": "an interstitial W", "symbol": "W_i(+4)", "charge": 4, "series": ["Core-level shifts of W in wurtzite GaN", "Core-level shifts of the host's atoms around an interstitial guest in wurtzite GaN"], "method": "Every value is calculated by DFT, and not measured, in the plane-wave PAW program VASP 6.6.1. The cell has 156 sites, on a lattice from r²SCAN in our DFT code, with one mean-value k-point, a cutoff of 410 eV, a finer grid for the density than usual and the PAW files Ga_d_GW, N and W_sv. The start is the lowest state of this charge in an earlier search of many sites, shapes and spins, in r²SCAN and HSE06. Its relaxation is in the meta-GGA r²SCAN, as a closed shell. That state's bonds, charges and core levels are used to choose at most three atoms, within 5.5 Å of the defect. On that structure, r²SCAN, the screened hybrid HSE06 and the GGA PBEsol give each one's binding energy as the difference of two total energies (ΔSCF), without and with a whole core hole. Its electron leaves the cell, the valence electrons relax, and the atoms and the other core electrons are held. The hole has no spin, and there is no spin–orbit coupling. Such an energy holds a constant of the PAW file, so only its shift is given, from a reference in the same supercell. Our own code aligns each cell with the perfect one by its far atoms' core levels, and takes out the potential of a charged defect's images, as Kumagai and Oba's point charges (Phys. Rev. B 89, 195205) in the crystal's calculated static permittivity. Bader charges are from critic2, with the smooth valence density summed in the whole density's basins, so they can differ from all-electron ones. The warm-ups start from neutral atoms' density, which in a charged cell draws a harmless warning from VASP's mixer (BRMIX).", "definitions": "A positive shift is to a higher binding energy. It's that between two peaks of one sample, with one Fermi level, in the limit of few defects. A defect that moves the Fermi level also moves all the peaks together, which isn't counted. A charged defect's own potential is counted, with no screening by free carriers or by a nearby defect of the other sign. The initial-state part is from the Kohn–Sham core level in the ground state, and the screening part is the rest, which is negative where the electrons screen the hole better than at the reference. The final state is the one that an SCF with a closed shell reached, and there are no satellites, widths or intensities. Few atoms lie beside a dilute defect, so a shift doesn't show that its peak could be seen. A small v is a vacancy.", "lab_check": "This method missed its lab check, whose mark was a mean miss of 25%. On 36 shifts of a host's atom with one or two known bonds changed, r²SCAN's mean miss was 0.63 eV, or 56% of the measured shifts' mean size (59% in HSE06 and 52% in PBEsol). Of the 34 that were measured at 0.3 eV or more, it gave 33 the right sign and 1 almost no shift, but it gave the smaller shift of Si–H in silicon the wrong sign. All are lines of O, C, Si, Ge or As, so no metal's line was checked, and none was measured at a lone defect in a bulk crystal. They are of the same bond at a surface, at an interface or in a film, where its strain, screening and charge differ. Our shift was too large in 13 of the 14 where our defect was charged (mostly O–H), and too small in 15 of the 22 where it was neutral. On 6 shifts between two forms of a guest, mostly in heavily doped or implanted samples, r²SCAN's mean miss was 2.55 eV (89%), with every sign right. Most of that miss is from two shifts in SiO₂ between forms of opposite charge, which it made about 2.5 times too large.", "known_error": "In our tests in r²SCAN, a cell about twice as large moved 35 shifts at 16 charged defects by a mean 0.02 eV (1.5% of their mean size) and at most 0.08, and 12 shifts at 6 neutral ones by a mean 0.04 eV (6%) and at most 0.15, at a deep defect in silicon. A cutoff of 600 eV with harder PAW files for the light elements moved 20 shifts by a mean 0.01 eV (0.7%). Like atoms' core levels in the perfect cells differ by up to 0.04 eV, and mostly by under 0.01, so a shift of under 0.1 eV means little. Searching 47 defects again, with three times the random moves, found a state that was over 0.1 eV lower at 5 of their 154 stable charges (3%), all in oxides.", "notes": ["Of the reference W_i(0): In the search for starts, the same atoms had a lower state as another defect, so this one is metastable."], "lines": [{"line": "W 4f", "atom": "W1", "which": "the defect's own W", "neighbours_in_r²SCAN": "5 N at 1.78 to 2.24 Å and 5 Ga at 2.42 to 2.65 Å", "Bader_charge_in_r²SCAN_e": 1.73, "against": "the line of W_i(0) in the same crystal", "shift_eV": {"r²SCAN": 4.4, "HSE06": 4.7, "PBEsol": 4.12}, "agreement_between_methods": "The three methods agree on the sign. They span 0.58 eV, or 13% of their mean size.", "parts_in_r²SCAN_eV": {"initial_state": 4.33, "screening": 0.07}, "alignment_and_images_included_in_r²SCAN_eV": 1.29, "reference_sites_in_r²SCAN": [{"neighbours": "3 N at 1.81 to 2.25 Å and 3 Ga at 2.30 to 2.53 Å", "Bader_charge_e": 0.79}]}, {"line": "Ga 2p", "atom": "Ga7", "which": "the Ga whose bonds the defect changes most, or one of several such, which is on or near a site of its own, 2.4 Å from the nearest part of the defect", "neighbours_in_r²SCAN": "4 N at 1.84 to 2.14 Å, 1 W at 2.42 Å and 3 Ga at 2.59 to 2.70 Å", "Bader_charge_in_r²SCAN_e": 1.47, "against": "the line of Ga in the perfect crystal", "shift_eV": {"r²SCAN": 2.01, "HSE06": 2.14, "PBEsol": 1.92}, "agreement_between_methods": "The three methods agree on the sign. They span 0.22 eV, or 11% of their mean size.", "parts_in_r²SCAN_eV": {"initial_state": 2.34, "screening": -0.33}, "alignment_and_images_included_in_r²SCAN_eV": 1.38, "reference_sites_in_r²SCAN": [{"neighbours": "4 N at 1.95 Å", "Bader_charge_e": 1.61}]}, {"line": "N 1s", "atom": "N2", "which": "the N whose bonds the defect changes most, or one of several such, which is on or near a site of its own, 1.8 Å from the nearest part of the defect", "neighbours_in_r²SCAN": "1 W at 1.78 Å and 3 Ga at 2.02 to 2.18 Å", "Bader_charge_in_r²SCAN_e": -1.36, "against": "the line of N in the perfect crystal", "shift_eV": {"r²SCAN": 2.7, "HSE06": 2.8, "PBEsol": 2.6}, "agreement_between_methods": "The three methods agree on the sign. They span 0.20 eV, or 7% of their mean size.", "parts_in_r²SCAN_eV": {"initial_state": 2.95, "screening": -0.25}, "alignment_and_images_included_in_r²SCAN_eV": 1.4, "reference_sites_in_r²SCAN": [{"neighbours": "4 Ga at 1.95 Å", "Bader_charge_e": -1.61}]}], "structure_in_r²SCAN": {"shape": "One W lies between the sites, with 5 N at 1.78 to 2.24 Å and 5 Ga at 2.42 to 2.65 Å. Of the host's other atoms, these have drawn together: Ga–Ga from 3.18 to 2.59 Å and N–Ga from 3.23 to 2.14 Å. Of the host's other atoms, these have drawn apart: N–Ga from 1.95 to 3.08 Å.", "largest_force_eV_per_Å": 0.02, "triplet_above_the_closed_shell_at_this_structure_and_k_point_eV": 0.89, "nearest_and_most_shifted_atoms": {"columns": "atom, x, y and z (Å from the defect's middle), Bader charge (e), and initial-state shift (eV; Ga 2p, N 1s and W 4f) from its own site in the perfect crystal, or for one of the defect's own atoms from its reference", "rows": ["W1 0.000 0.000 0.000 +1.73 +4.33", "N2 -1.144 0.664 1.197 -1.36 +2.95", "N3 1.914 0.624 0.913 -1.59 +2.47", "N4 0.413 -1.972 0.912 -1.59 +2.47", "N5 -1.068 -1.225 -1.541 -1.59 +2.31", "N6 0.530 1.540 -1.541 -1.59 +2.31", "Ga7 -1.321 0.767 -1.875 +1.47 +2.34", "Ga8 2.284 0.709 -1.095 +1.58 +2.12", "Ga9 0.526 -2.334 -1.096 +1.58 +2.13", "Ga10 -1.271 -1.422 1.835 +1.56 +2.25", "Ga11 0.597 1.810 1.843 +1.56 +2.25", "N12 2.023 -1.170 -1.577 -1.61 +1.85", "Ga13 2.089 -1.212 1.706 +1.62 +1.65", "Ga14 0.473 3.438 -0.921 +1.64 +1.38", "Ga15 -2.748 -2.123 -0.934 +1.64 +1.39", "N16 -2.787 -2.138 1.008 -1.59 +1.45"]}, "references": {"W_i(0)": "One W lies between the sites, with 3 N at 1.81 to 2.25 Å and 3 Ga at 2.30 to 2.53 Å. Of the host's other atoms, these have drawn apart: Ga–N from 1.95 to 2.62 Å and Ga–N from 1.95 to 2.66 Å."}, "primitive_cell_Å": ["3.1839 0.0000 0.0000", "-1.5920 2.7574 0.0000", "0.0000 0.0000 5.1846"], "supercell_matrix": [[3, -1, 1], [-2, -3, 2], [1, -2, -2]], "nearest_image_Å": 12.6}, "run_times": ["r²SCAN relaxation in VASP, with core levels and a triplet's single point, 2 runs (157 atoms): 1,458 to 2,303 s each on 16 vCPUs (AMD EPYC).", "r²SCAN relaxation of the perfect cell in VASP, with core levels (156 atoms): 701 s on 16 vCPUs (AMD EPYC).", "r²SCAN single point in VASP, and its Bader charges in critic2, 3 runs (156 to 157 atoms): 605 to 837 s each on 16 vCPUs (AMD EPYC).", "r²SCAN single points without a core hole and with each, in VASP, from a semilocal warm-up, 4 runs (156 to 157 atoms): 970 to 2,614 s each on 16 vCPUs (AMD EPYC, Intel Xeon).", "HSE06 single point without a core hole, in VASP, from a semilocal warm-up, 3 runs (156 to 157 atoms): 3,015 to 3,562 s each on 16 vCPUs (AMD EPYC, Intel Xeon).", "HSE06 single point with a core hole, in VASP, from a semilocal warm-up, 6 runs (156 to 157 atoms): 1,786 to 3,683 s each on 16 vCPUs (AMD EPYC, Intel Xeon).", "PBEsol single points without a core hole and with each, in VASP, from a semilocal warm-up, 4 runs (156 to 157 atoms): 486 to 1,037 s each on 16 vCPUs (AMD EPYC, Intel Xeon).", "PBEsol single point without a core hole, in VASP, from a semilocal warm-up (156 atoms): 181 s on 16 vCPUs (Intel Xeon)."]}